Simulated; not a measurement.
{"formula": "ThSnI6", "space_group": "P-31c", "property": "large polarons", "method": {"name": "r²SCAN+rVV10, by Fröhlich's model and Feynman's solution of it, from the band masses, the Born charges and the vibrations at Γ, with the response to a field in r²SCAN", "program": "dft", "known_error": "In our tests on six simple semiconductors and halides, the electrons' coupling lay within 20% of the value that follows from measurements in five (listed by Devreese, arXiv:cond-mat/0004497) and was half of it in CuCl (whose measured phonon we took from memory), and holes, edges of d or f bands and compounds of Pb, Bi or Po weren't tested."}, "notes": ["Spin–orbit coupling is left out. Where an edge is made of the levels of Th or Sn or I, other than s levels, it can change that carrier's mass severalfold, and the other values change with the mass.", "Masses are in electron masses, at the polar phonons' energy from each band edge, and α is the Fröhlich coupling. The model leaves out short-range forces, which can trap a carrier whatever its α.", "Here k is in the reciprocal vectors of the cell that is given.", "The remaining notes are on the crystal's structure and ground state.", "The gap of a halide in r²SCAN+rVV10 is typically 25 to 35% too narrow, by our tests.", "With spin–orbit coupling a gap in r²SCAN+rVV10 is usually too narrow, so it needn't be nearer the real one than the gap without."], "values": {"electron_frohlich_coupling": 3.12, "electron_polaron_binding_meV": 55, "electron_polaron_mass_m_e": 1.6, "hole_frohlich_coupling": 2.28, "hole_polaron_binding_meV": 39, "hole_polaron_mass_m_e": 0.65, "mean_longitudinal_polar_phonon_meV": 17}, "structure": {"cell": {"a": 7.571, "c": 13.997}, "sites": [["Th", "2c", "1/3", "2/3", 0.25], ["Sn", "2b", 0, 0, 0], ["I", "12i", -0.0092, 0.3415, 0.1257]], "relaxed_in": "r²SCAN+rVV10", "starting_structure": "a calculated one from the Materials Project"}, "ground_state": {"method": "r²SCAN+rVV10", "program": "dft", "energy_above_hull_meV_per_atom": 39, "magnetic_order": "none"}, "notes_on_the_results": {"notes": ["ε∞ is 5.64 and ε₀ is 18.4, and 1/ε∞ − 1/ε₀, as a mean over directions, is 0.122. The longitudinal polar modes that screen most lie between 14 and 20 meV.", "Electrons, at M: the conductivity mass is 0.69, and α uses ⟨√m⟩² = 0.79. Summed over the polar modes, α is 3.12, and with a mean phonon of 17 meV the length √(ħ/2mω) is 17.0 Å. The polaron is bound by 54.8 meV, and its mass is 1.6. With the band's anisotropy, the coupling is taken to add to the polaron's mass as α = 3.68 would in a round band. By direction and band, the masses run from about 0.37 to 2.2 or more, so one mass stands for them only roughly. Another valley at a point near k = (0.64, −0.31, 0.27), 0.07 eV further from the gap, is left out.", "Holes, at Γ: the conductivity mass is 0.42, and α uses ⟨√m⟩² = 0.42. Summed over the polar modes, α is 2.28, and with a mean phonon of 17 meV the length √(ħ/2mω) is 23.3 Å. The polaron is bound by 39.5 meV, and its mass is 0.65."]}, "run_times": {"this_property": ["r²SCAN+rVV10 finite-difference Γ-point phonons with their ground state (16 atoms, 32 k-points): 87 s on 16 vCPUs (AMD EPYC).", "r²SCAN DFPT permittivity and Born charges with their ground state (16 atoms, 32 k-points, further k-points of its own for the field's response): 35 s on 16 vCPUs (AMD EPYC).", "r²SCAN+rVV10 single point with band energies, 2 runs (16 atoms, 18 k-points): 25 s (bands at 56 k-points) and 39 s (bands at 98 k-points) on 16 vCPUs (AMD EPYC).", "r²SCAN+rVV10 single point with band energies, 3 runs (16 atoms, 18 k-points, bands at 6 k-points): 19 to 21 s each on 4 vCPUs (AMD EPYC), summing to 60 s.", "Together these used 54 vCPU-minutes."]}}